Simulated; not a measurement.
{"formula": "NiTeSe2", "space_group": "R-3m", "property": "Bader charges", "method": {"name": "r²SCAN, with Bader's analysis of the density", "program": "our DFT code", "known_error": "In our tests on over 100 crystals, our DFT code's and VASP's mean charges of an element differed by 0.01 e in the median, and by about 0.3 e at most, in perchlorates, where our DFT code's match a calculation with all the electrons."}, "notes": ["A Bader charge is not an oxidation state: in a salt it's usually smaller, and in an alloy it also counts how the atoms share the space.", "Our own script averages the atoms' charges, and gives any maximum of the density on a bond between two like atoms of a non-metal or metalloid to those atoms.", "Electrons between the atoms, as in an electride, count as an atom's unless the density has a maximum there.", "The values leave out spin–orbit coupling.", "The remaining notes are on the crystal's structure and ground state.", "Without a U, r²SCAN can turn an insulating sulfide or selenide with moments into a metal, as r²SCAN did GaV₄S₈ in our tests, though most such metals had no gap in HSE06 either.", "r²SCAN can give a metal moments that are too large, or that the real one lacks, and can choose the wrong order."], "caution": "The crystal's structure or ground state is in some doubt; see the notes after the results.", "values": {"mean_charges_e": {"Ni": 0.56, "Te": 0.23, "Se": -0.39}, "mean_basin_volumes_Å3": {"Ni": 10.8, "Te": 32.1, "Se": 23.8}}, "structure": {"cell": {"a": 3.598, "c": 24.223}, "sites": [["Ni", "3a", 0, 0, 0], ["Te", "3b", 0, 0, 0.5], ["Se", "6c", 0, 0, 0.3854]], "relaxed_in": "r²SCAN", "starting_structure": "a calculated one from the Alexandria database"}, "ground_state": {"method": "r²SCAN", "program": "our DFT code", "energy_above_hull_meV_per_atom": 87, "magnetic_order": "antiferromagnetic"}, "notes_on_the_results": {"notes": ["The remaining notes are on the crystal's structure and ground state.", "The Ni ions lie on a symmetry axis and, by a rough count from the net moment, may have their d level partly filled. Uniform strains that split it led to no clearly lower state, but no run started from a Jahn–Teller distortion that alternates from ion to ion. So r²SCAN could have missed a gap that needs such a distortion, or an order of the orbitals or charges."]}, "run_times": {"this_property": ["Our DFT code, r²SCAN single point with Bader charges (8 atoms, 484 k-points, spin-polarised): 1.7 min on 4 vCPUs (Intel Xeon)."]}}